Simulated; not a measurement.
{"formula": "BaCa(CO3)2", "space_group": "C2/c", "property": "Bader charges", "method": {"name": "r²SCAN, with Bader's analysis of the density", "program": "our DFT code", "known_error": "In our tests on over 100 crystals, our DFT code's and VASP's mean charges of an element differed by 0.01 e in the median, and by about 0.3 e at most, in perchlorates, where our DFT code's match a calculation with all the electrons."}, "notes": ["A Bader charge is not an oxidation state: in a salt it's usually smaller, and in an alloy it also counts how the atoms share the space.", "Our own script averages the atoms' charges, and gives any maximum of the density on a bond between two like atoms of a non-metal or metalloid to those atoms.", "The remaining notes are on the crystal's structure and ground state.", "The gap in r²SCAN is typically 20 to 30% too narrow, by our tests."], "caution": "The crystal's structure or ground state is in some doubt; see the notes after the results.", "structure": {"cell": {"a": 8.407, "b": 10.066, "c": 6.781, "beta": 110.21}, "sites": [["Ba", "4e", 0, 0.145, 0.25], ["Ca", "4e", 0, 0.5958, 0.25], ["C", "8f", 0.2425, 0.3803, 0.2677], ["O", "8f", 0.0987, 0.3829, 0.116], ["O", "8f", 0.1714, 0.2274, 0.6838], ["O", "8f", 0.2078, 0.0135, 0.6215]], "relaxed_in": "r²SCAN", "starting_structure": "a calculated one from the Alexandria database"}, "values": {"mean_charges_e": {"Ba": 1.68, "Ca": 1.68, "C": 2.34, "O": -1.34}, "mean_basin_volumes_Å3": {"Ba": 23.6, "Ca": 11.9, "C": 3.2, "O": 15.4}}, "ground_state": {"method": "r²SCAN", "program": "our DFT code", "energy_above_hull_meV_per_atom": 10, "magnetic_order": "none"}, "notes_on_the_results": {"notes": ["The remaining notes are on the crystal's structure and ground state.", "The crystal lies 10 meV per atom above another structure of this formula, one from the Materials Project in space group P2_1/m."]}, "run_times": {"this_property": ["Our DFT code, r²SCAN single point with Bader charges (20 atoms, 160 k-points): 14 s on 16 vCPUs (AMD EPYC)."]}}